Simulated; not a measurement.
{"step": "HCOOH* → COOH* + H*", "covered_by": "(Cp)*, 3 in the cell, or 1.6 a nm²", "abbreviations": {"Cp": "cyclopentadienyl, C5H5"}, "face": "Ir(211)", "about": "Part of a network of reactions for the thermal atomic layer deposition of Ir on itself. The slab was cut from the crystal at rev-vdW-DF2's lattice (a = 3.859 Å), and is 8.5 Å thick, with its lowest 50% of atoms held. It has (111) terraces three atoms wide, between (100) steps. In rev-vdW-DF2's tests of this slab with Cl, CO and an adatom, a finer k-mesh than the energies' moved an energy of adsorption by up to 0.008 eV (0.4%), a wider cell (where the site was the same) by 0.009 eV (0.5%), and more held layers by 0.02 eV (1.2%), where the percentages are of those energies' mean size.", "method": "Plane-wave PAW DFT in our DFT code. rev-vdW-DF2 made the structures and vibrations, from starts that learned potentials proposed, and r²SCAN+rVV10, optB88-vdW and RPBE are single points on those structures. optB88-vdW is close kin to rev-vdW-DF2, so their agreement shows little. RPBE has no dispersion, so it binds large fragments too weakly, to the slab and to each other. A star marks what is adsorbed. Energies are electronic, with no zero-point energy unless they say so. PET-MAD ran with D3 dispersion. The slab is Ir120, with its lowest 60 atoms held, in a cell of 1.82 nm² by 25 Å, with a dipole correction. Its k-mesh is 2×2 shifted for structures and 2×2 shifted for energies, which are extrapolated from a Gaussian smearing of 0.2 eV. Each energy had a search for lower electronic states. rev-vdW-DF2's also tested for a magnet, and the other methods have spin only where it found one. In a bond or a structure the slab's atoms are marked (s) and the layer's (l), and z is from the slab's highest atom under the layer alone. Atoms count as bonded within 1.22 times the sum of their covalent radii plus 0.1 Å, and hollows of different stacking aren't told apart. Wavenumbers are with the slab held still, so by the reduced mass the stretch of a bond to one of its atoms is too low, by up to about half where that atom is much the lighter. The layer is held still too, so the stretch of a heavy atom's bond to one of its light atoms can be several times too low. The layer's copies are spectators, and whatever the equation names is added to them. Every structure has that same count, which stay whole on the slab but are arranged anew, and its energy is taken against the layer alone, as its own search arranged it, which needn't be the lowest way. What is added can squeeze the spectators into the rest of a small cell, which can cost more than on a wide face at this coverage. Only a metal atom that is added, bare or in a complex, may bond to spectators, and not if one of its ligands is their like. Any other bond to one counts as another species, and so as another step. Whether such a layer would form, or last at a process's temperature, isn't tested here. Each reactant and product is at its lowest found, in a cell of its own with the whole layer.", "the_layer_alone_in_rev-vdW-DF2": {"copies_by_their_bonds": {"C to 1 Ir (×5)": 3}}, "search": "The learned potential PET-MAD began 18 scans and 40 guesses with the bonds half made, tried tops in 80 further arrangements of the spectators, and refined the lowest. DFT tried 3 of its lowest paths, and a lower one may exist. Moves between sites, of the spectators too, are taken to be faster than the step.", "known_errors": ["Against 15 barriers of small molecules on Ru, Rh, Ir and NiAl, derived from measurements (three are those of functionals that match molecular beams, one of them RPBE), the mean absolute error was 0.41 eV (46% of the mean size) in rev-vdW-DF2, 0.50 (55%) in r²SCAN+rVV10, 0.35 (39%) in optB88-vdW and 0.16 (18%) in RPBE. On average rev-vdW-DF2 put the 7 from the gas 0.56 eV (77%) too low, the 5 splittings on the surface 0.29 eV (31%) too low and the 3 recombinations 0.28 eV (22%) too high. In rev-vdW-DF2, 29 differences between them of over 0.2 eV (0.87 on average) were 58% off, and 86% had the right sign. So rev-vdW-DF2 missed our pass mark (0.2 eV and 25%, with differences under 50% off and 85% right in sign). RPBE met it. Trends between faces are barely tested. No measured case had a halogen, a precursor or a large ligand, or was on Mo or a silicide.", "That check is of clean faces. Among spectators only two values were checked, water's binding among O on Ru and CO's barrier to burning among O on Rh (with 0.44 of a layer, against the measured 0.5), and the mean absolute error was 0.18 eV (20% of the mean size) in rev-vdW-DF2, 0.33 (37%) in r²SCAN+rVV10, 0.18 (21%) in optB88-vdW and 0.27 (30%) in RPBE. These are too few for a pass.", "A lower arrangement may exist. A fragment that is no step's reactant has seldom had such a start.", "Of 161 random states and tops on covered faces, a search twice as long from another seed found one lower by over 0.1 eV for 29 (18%), by 1.12 eV at most, and only a higher one for 25. It found one for 1 of the 2 that had none.", "In 14 random cases with no spin in the narrower cells, VASP's r²SCAN+rVV10 gave the saddles' heights over their two ends within 0.008 eV of this program's on average (1.0% of their mean size), and 0.04 eV at worst."], "outcome": "The top is a saddle that was converged on DFT's forces, with a negative curvature along its mode. DFT relaxations from its two sides gave the structures before and after it. Those could stop at 0.05 eV/Å, so either may be a shelf and no true minimum.", "top_above_the_reactants_eV": {"covered": {"rev-vdW-DF2": 0.16, "r²SCAN+rVV10": 0.12, "optB88-vdW": 0.22, "RPBE": 0.2, "range": "0.10 eV, 57% of their mean size (0.10 eV without RPBE)"}, "clean": {"rev-vdW-DF2": 0.1, "r²SCAN+rVV10": 0.06, "optB88-vdW": 0.16, "RPBE": 0.21}}, "top_above_the_free_molecule_eV": {"covered": {"rev-vdW-DF2": -0.9, "r²SCAN+rVV10": -1.17, "optB88-vdW": -0.87, "RPBE": -0.12, "range": "1.05 eV, 137% of their mean size (0.30 eV without RPBE)", "signs": "agree"}, "clean": {"rev-vdW-DF2": -1.01, "r²SCAN+rVV10": -1.28, "optB88-vdW": -0.97, "RPBE": -0.27}}, "top_above_the_products_eV": {"covered": {"rev-vdW-DF2": 1.27, "r²SCAN+rVV10": 1.39, "optB88-vdW": 1.25, "RPBE": 1.35, "range": "0.14 eV, 11% of their mean size (0.14 eV without RPBE)"}, "clean": {"rev-vdW-DF2": 1.12, "r²SCAN+rVV10": 1.23, "optB88-vdW": 1.1, "RPBE": 1.19}}, "reaction_energy_eV": {"covered": {"rev-vdW-DF2": -1.12, "r²SCAN+rVV10": -1.27, "optB88-vdW": -1.04, "RPBE": -1.15, "range": "0.23 eV, 20% of their mean size (0.23 eV without RPBE)", "signs": "agree"}, "clean": {"rev-vdW-DF2": -1.01, "r²SCAN+rVV10": -1.17, "optB88-vdW": -0.94, "RPBE": -0.99}}, "rise_of_the_top_from_the_clean_face_eV": {"rev-vdW-DF2": 0.11, "r²SCAN+rVV10": 0.11, "optB88-vdW": 0.1, "RPBE": 0.15, "range": "0.05 eV, 43% of their mean size (0.01 eV without RPBE)", "signs": "agree"}, "rates": {"about": "By transition-state theory, at kT/h over the highest in free energy of the top and the two sides, with no tunnelling, diffusion or count of equivalent paths. Where two fragments meet, a constant is per site, and is to be multiplied by both coverages. The adsorbate's atoms vibrate harmonically on a rigid slab, with imaginary modes and those under 50 cm⁻¹ raised to that, which understates the entropy of what is loosely bound. They leave out the layer's own vibrations and the entropy of its arrangements.", "°C": [200, 300, 400], "forward": {"rev-vdW-DF2_zero_point_change_to_the_top_eV": -0.07, "rev-vdW-DF2_prefactor_over_the_top_at_300_°C_per_s": "1.8e+12", "log10_rate_constant_per_s": {"rev-vdW-DF2": [11.3, 11.5, 11.6], "r²SCAN+rVV10": [11.7, 11.9, 12.0], "optB88-vdW": [10.7, 11.0, 11.2], "RPBE": [10.8, 11.1, 11.3], "range": [1.0, 0.9, 0.8], "range_without_RPBE": [1.0, 0.9, 0.8]}}, "backward": {"rev-vdW-DF2_zero_point_change_to_the_top_eV": 0.03, "rev-vdW-DF2_prefactor_over_the_top_at_300_°C_per_s": "6.8e+12", "log10_rate_constant_per_s": {"rev-vdW-DF2": [-1.0, 1.4, 3.1], "r²SCAN+rVV10": [-2.3, 0.4, 2.2], "optB88-vdW": [-0.8, 1.6, 3.3], "RPBE": [-1.9, 0.7, 2.6], "range": [1.5, 1.2, 1.1], "range_without_RPBE": [1.5, 1.2, 1.1]}}, "from_the_gas": {"about": "Of an ideal gas that is trapped at every collision, and then either leaves or takes this step, on 15 sites a nm². It assumes a free way to where the path begins, which may be a ready hole in the layer, so the real chance may be orders of magnitude lower.", "collisions_per_site_and_s_at_10_Pa": [12000.0, 11000.0, 10000.0], "log10_chance_per_collision_if_the_way_in_is_free": {"rev-vdW-DF2": [0.0, 0.0, 0.0], "r²SCAN+rVV10": [0.0, 0.0, 0.0], "optB88-vdW": [0.0, 0.0, 0.0], "RPBE": [-2.8, -3.0, -3.1], "range": [2.8, 3.0, 3.1], "range_without_RPBE": [0.0, 0.0, 0.0]}}}, "in_rev-vdW-DF2": {"apart": {"HCOOH*": "O to 1 Ir", "H*": "H to 2 Ir", "COOH*": "O to 1 Ir; C to 1 Ir"}, "along_the_path": {"before": {"eV_against_the_top_on_the_structures_mesh": -0.16, "parting_C2–H3_Å": 1.11, "bonded": "O to 1 Ir; C to 1 Ir"}, "top": {"eV_against_the_top_on_the_structures_mesh": 0.0, "parting_C2–H3_Å": 1.18, "bonded": "O to 1 Ir; C to 1 Ir"}, "after": {"eV_against_the_top_on_the_structures_mesh": -0.58, "parting_C2–H3_Å": 2.24, "bonded": "O to 1 Ir; C to 1 Ir; H to 1 Ir"}}, "at_the_top": {"bonds_to_the_slab_Å": {"O1–Ir(s)": [2.07], "C2–Ir(s)": [2.07]}, "own_bonds_Å": {"O1–C2": 1.31, "C2–H3": 1.18, "C2–O4": 1.37, "O4–H5": 0.98}, "bader_charge_e": -0.36, "bader_charges_e": {"O1": -1.03, "C2": 1.11, "H3": 0.04, "O4": -1.05, "H5": 0.56}, "work_function_eV": {"the_layer_alone": 4.24, "with_it": 4.22}, "wavenumbers_cm-1": "296i 64 120 184 249 366 375 624 819 1035 1083 1206 1312 2223 3591", "to_the_nearest_spectators_Å": ["H3–H(l) 2.61", "H5–H(l) 2.99", "O4–H(l) 3.98"], "structure_Å": "O1 0.00 0.00 1.73; C2 0.24 -1.29 1.67; H3 -0.67 -2.00 1.88; O4 1.34 -1.73 2.37; H5 1.93 -0.95 2.45; Ir(s) -0.88 0.47 -0.09; Ir(s) -0.34 -2.21 -0.10; H(l) -1.46 -4.48 2.10; H(l) 4.04 1.16 2.30; H(l) 5.04 -3.17 2.07"}}, "notes": ["Some of the clean face's values are from a cell of another width.", "On the clean face, the saddle's mode hardly changes the reacting C–H distance, so it's mainly another motion, such as a turn, a slide or an approach to the slab."], "doubts": ["The barrier to getting through the layer from the gas has no estimate here, and may be what limits this step."], "run_times": ["a search for a fragment's layers with the learned potential PET-MAD (220 atoms): 7,544 s on 16 vCPUs (AMD EPYC).", "anneals by molecular dynamics, and relaxations with a learned potential, and not DFT (150 atoms): 92 s on one shared H100.", "relaxations with a learned potential, and not DFT (150 atoms): 2 s on one shared H100.", "rev-vdW-DF2 relaxation of a slab in our DFT code, 4 runs (150 atoms): 554 to 1,380 s each on 16 vCPUs (AMD EPYC).", "rev-vdW-DF2 single point on a slab in our DFT code, with a search for lower electronic states, 4 runs (150 to 155 atoms): 77 to 819 s each on 16 vCPUs (AMD EPYC, Intel Xeon).", "a search for a fragment's poses with the learned potential PET-MAD (125 atoms): 1,403 s on 16 vCPUs (Intel Xeon).", "a search for a step's saddles with the learned potential PET-MAD, 2 runs (125 to 155 atoms): 1,599 to 2,367 s each on 16 vCPUs (AMD EPYC).", "a search for a fragment's poses among spectators with the learned potential PET-MAD (155 atoms): 557 s on 16 vCPUs (Intel Xeon).", "rev-vdW-DF2 search for a saddle and its ends in our DFT code, with the learned potential PET-MAD choosing the steps (155 atoms): 3,016 s on 16 vCPUs (AMD EPYC).", "r²SCAN+rVV10 single point on a slab in our DFT code, with a search for lower electronic states, 2 runs (150 to 155 atoms): 275 to 404 s each on 16 vCPUs (AMD EPYC, Intel Xeon).", "optB88-vdW single point on a slab in our DFT code, with a search for lower electronic states, 2 runs (150 to 155 atoms): 93 to 316 s each on 16 vCPUs (AMD EPYC, Intel Xeon).", "RPBE single point on a slab in our DFT code, with a search for lower electronic states, 2 runs (150 to 155 atoms): 69 to 76 s each on 16 vCPUs (AMD EPYC).", "rev-vdW-DF2 force constants of an adsorbate by finite differences in our DFT code (155 atoms): 1,095 s on 16 vCPUs (AMD EPYC)."]}